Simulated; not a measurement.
{"formula": "Ag2MgScF7", "space_group": "Imm2", "property": "large polarons", "method": {"name": "r²SCAN, by Fröhlich's model and Feynman's solution of it, from the band masses, the Born charges and the vibrations at Γ", "program": "dft", "known_error": "In our tests on six simple semiconductors and halides, the electrons' coupling lay within 20% of the value that follows from measurements in five (listed by Devreese, arXiv:cond-mat/0004497) and was half of it in CuCl (whose measured phonon we took from memory), and holes, edges of d or f bands and compounds of Pb, Bi or Po weren't tested."}, "notes": ["Masses are in electron masses, at the polar phonons' energy from each band edge, and α is the Fröhlich coupling. The model leaves out short-range forces, which can trap a carrier whatever its α.", "Here k is in the reciprocal vectors of the cell that is given.", "The remaining notes are on the crystal's structure and ground state.", "r²SCAN puts Cu's and Ag's filled d levels too high, so such a compound's gap is typically 1 to 2 eV too narrow, and can close."], "caution": "Some of these results are doubtful; see the notes after them.", "values": {"electron_frohlich_coupling": null, "electron_polaron_binding_meV": null, "electron_polaron_mass_m_e": null, "hole_frohlich_coupling": null, "hole_polaron_binding_meV": null, "hole_polaron_mass_m_e": null, "mean_longitudinal_polar_phonon_meV": null}, "structure": {"cell": {"a": 7.408, "b": 10.487, "c": 7.779}, "sites": [["Ag", "4c", 0.2431, 0, 0], ["Ag", "4d", 0, 0.2632, 0.2132], ["Mg", "4c", 0.2483, 0, 0.4644], ["Sc", "4d", 0, 0.2482, 0.7166], ["F", "2a", 0, 0, 0.3841], ["F", "2b", 0, 0.5, 0.0402], ["F", "4d", 0, 0.1535, 0.9452], ["F", "4d", 0, 0.349, 0.4921], ["F", "8e", 0.1983, 0.1325, 0.6393], ["F", "8e", 0.1995, 0.3674, 0.7884]], "relaxed_in": "r²SCAN", "starting_structure": "a calculated one from the Materials Cloud three-dimensional crystals database, as copied in the data set Massive Atomic Diversity"}, "ground_state": {"method": "r²SCAN", "program": "dft", "energy_above_hull_meV_per_atom": 8, "magnetic_order": "none"}, "notes_on_the_results": {"notes": ["A polar vibration is so soft that the coupling depends on small errors in the forces. The lowest polar one lies at 19 cm⁻¹, and its kinetic energy is 83% Ag and 12% F. Adding (2.5 meV)² to the square of each vibration's energy changes the coupling by more than our limit of 8%.", "ε∞ is 2.49 and ε₀ is too large to be sure of, and 1/ε∞ − 1/ε₀, as a mean over directions, is 0.328. The longitudinal polar modes that screen most lie between 4 and 74 meV. One mean stands for them only roughly. Of all this, only ε∞ counts as a value.", "Electrons, at Γ: the conductivity mass is 0.61, and α uses ⟨√m⟩² = 0.61. Summed over the polar modes, α is 6.24, and with a mean phonon of 30 meV the length √(ħ/2mω) is 14.5 Å. The polaron is bound by 209 meV, and its mass is 4.9. The polaron's binding and mass are unsure, since so strongly coupled a carrier may well trap itself and hop, which a large polaron's model doesn't describe. None of these numbers for the electrons counts as a value, since they rest on that soft vibration.", "Holes, at the zone-boundary point k = (0.5, 0, 0.5): the conductivity mass is 7.8, and α uses ⟨√m⟩² = 8.4. Summed over the polar modes, α is 23.32, and with a mean phonon of 30 meV the length √(ħ/2mω) is 3.9 Å. The polaron is bound by 1790 meV, and its mass is 45000. The polaron's binding and mass are unsure, since so strongly coupled a carrier may well trap itself and hop, which a large polaron's model doesn't describe. None of these numbers for the holes counts as a value, since they rest on that soft vibration.", "The lowest vibration at Γ, at 19 cm⁻¹, is too near zero to tell whether the crystal would distort."]}, "run_times": {"this_property": ["r²SCAN DFPT Γ-point phonons, permittivity and Born charges with their ground state (22 atoms, 48 k-points, further k-points of its own for the field's response): 93 s on 16 vCPUs (AMD EPYC).", "r²SCAN single point with band energies, 2 runs (22 atoms, 3×3×3 k-mesh): 15 s (bands at 56 k-points) and 23 s (bands at 105 k-points) on 16 vCPUs (AMD EPYC).", "Together these used 35 vCPU-minutes."]}}